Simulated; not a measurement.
{"formula": "FeOF", "space_group": "Pnma", "property": "lattice thermal conductivity", "of": {"temperature_K": 300}, "method": {"name": "the phonons' Boltzmann equation with three-phonon, four-phonon and isotope scattering but none by spins, and wave-like tunnelling between branches, on forces from r²SCAN+U", "program": "The DFT code, phono3py 4.13 and FourPhonon 1.3, with our own scripts for the force constants", "known_error": "In our test of r²SCAN near 300 K on 44 crystals that are bonded in three dimensions, it lay typically 13% above single crystals' measured values and 50% above polycrystals', and one in ten was off by a factor of 2. None of those was a metal or a magnet, or held hydrogen."}, "notes": ["The crystal is taken as perfectly ordered, and any mixing of its elements on one kind of site, as in a solid solution, would usually lower the conductivity, and greatly if their masses differ widely.", "The conductivity is a mean over directions, for the perfect lattice as it is at 0 K, whether or not that survives to this temperature.", "The force constants were fitted to the forces in 118 randomly displaced supercells, with Born charges found by perturbation theory with PBEsol+U, on the crystal as relaxed in that, with a U of 3.5 eV on Fe.", "The forces are those of the antiferromagnetic state that was calculated, at 0 K. Heat that the spins carry is left out, and so is their scattering of phonons. That scattering would lower the lattice's part, above all where the spins are disordered. In our test at 300 K, MnF₂, MnO and MnTe, and NiO and Fe₂O₃ with a U, came out at 0.7 to 1.4 times their measured conductivities, but Cr₂O₃ at 3.4 times.", "The strongest bonds set the cubic forces' share, which says little of a loosely held atom.", "The carriers' medians are weighted by the heat that each mode carries, and that of the free path needn't be the product of the other two. These medians follow whichever modes still carry the heat, so more scattering can raise them.", "The carriers' speed along a direction is only its part that way, and the figures that name no direction are of the mean.", "Branches are counted from the lowest at each wavevector.", "The phonons' mesh has 765 wavevectors, and a listed mode's share of the heat is that of all its equivalent wavevectors together. The modes nearest Γ also stand for the longer waves that the mesh misses, so their shares, and those of the lowest frequencies, depend on the mesh.", "Tunnelling between branches is in the conductivity, and is left out of the shares of the heat and of the medians.", "The heat capacity and the diffusivity too are the vibrations' alone.", "Wavevectors q are in the reciprocal axes of the conventional cell.", "The remaining notes are on the crystal's structure and ground state.", "In our tests on oxides, the gap in r²SCAN with a U missed measured ones by 0.5 eV on average, and was about as often too wide as too narrow.", "r²SCAN+U can choose the wrong magnetic order, or give one to a crystal that really has none."], "caution": "The crystal's structure or ground state is in some doubt; see the notes after the results.", "structure": {"cell": {"a": 9.577, "b": 3.037, "c": 4.962}, "sites": [["Fe", "4c", 0.1572, 0.25, 0.0218], ["O", "4c", 0.2714, 0.25, 0.3282], ["F", "4c", 0.4683, 0.25, 0.6928]], "relaxed_in": "r²SCAN+U (U = 2.5 eV on Fe)", "starting_structure": "a calculated one from the Materials Project"}, "values": {"conductivity_W_per_m_K": 7.6, "conductivity_by_axis_W_per_m_K": {"a": 5.2, "b": 11, "c": 6.3}, "isotopically_pure_conductivity_W_per_m_K": 7.6, "conductivity_in_100_nm_grains_W_per_m_K": 5.6, "conductivity_by_axis_within_one_100_nm_grain_W_per_m_K": {"a": 4.0, "b": 8.7, "c": 4.1}, "frequency_below_which_heat_is_carried_in_100_nm_grains_cm-1": {"50%": 102, "90%": 315}, "percent_of_heat_by_the_lowest_three_branches_in_100_nm_grains": 48, "lattice_thermal_diffusivity_mm2_per_s": 2.8, "isochoric_heat_capacity_MJ_per_m3_K": 2.73, "heat_carriers": {"median_free_path_nm": 19, "median_speed_km_per_s": 3.1, "median_lifetime_ps": 6.1, "percent_of_heat_capacity_that_carries_half_the_heat": 1.9}, "heat_carriers_along_the_best_direction": {"median_speed_km_per_s": 2.7, "median_lifetime_ps": 4.1, "percent_of_heat_capacity_that_carries_half_the_heat": 1.7}, "heat_carriers_along_the_worst_direction": {"median_speed_km_per_s": 2.3, "median_lifetime_ps": 5.8, "percent_of_heat_capacity_that_carries_half_the_heat": 0.81}, "frequency_below_which_heat_is_carried_cm-1": {"50%": 78, "90%": 272}, "percent_of_heat_by_frequency_cm-1": {"0 to 50": 30, "50 to 100": 31, "100 to 150": 15, "150 to 200": 6, "200 to 250": 5, "250 to 300": 5, "300 to 350": 2, "350 to 400": 1, "over 400": 5}, "percent_of_heat_by_branch": {"1": 26, "2": 19, "3": 12, "4": 14, "5": 5, "6": 3, "7 to 36": 21}, "modes_that_carry_the_most_heat": [{"branch": 2, "at": "q = (0, 0, 1/9)", "equivalent_wavevectors": 2, "frequency_cm-1": 25, "speed_km_per_s": 3.3, "lifetime_ps": 160, "percent_of_heat": 3.6}, {"branch": 1, "at": "q = (0, 1/17, 0)", "equivalent_wavevectors": 2, "frequency_cm-1": 21, "speed_km_per_s": 3.4, "lifetime_ps": 140, "percent_of_heat": 2.7}, {"branch": 3, "at": "q = (0, 0, 1/9)", "equivalent_wavevectors": 2, "frequency_cm-1": 38, "speed_km_per_s": 4.9, "lifetime_ps": 41, "percent_of_heat": 2.1}, {"branch": 1, "at": "q = (1/5, 0, 1/9)", "equivalent_wavevectors": 4, "frequency_cm-1": 24, "speed_km_per_s": 2.5, "lifetime_ps": 90, "percent_of_heat": 1.9}, {"branch": 1, "at": "q = (1/5, 1/17, 1/9)", "equivalent_wavevectors": 8, "frequency_cm-1": 32, "speed_km_per_s": 3.0, "lifetime_ps": 33, "percent_of_heat": 1.7}, {"branch": 1, "at": "q = (1/5, 1/17, 0)", "equivalent_wavevectors": 4, "frequency_cm-1": 27, "speed_km_per_s": 3.0, "lifetime_ps": 58, "percent_of_heat": 1.6}, {"branch": 4, "at": "q = (1/5, 1/17, 1/9)", "equivalent_wavevectors": 8, "frequency_cm-1": 78, "speed_km_per_s": 6.3, "lifetime_ps": 6.8, "percent_of_heat": 1.6}, {"branch": 4, "at": "q = (0, 1/17, 1/9)", "equivalent_wavevectors": 4, "frequency_cm-1": 65, "speed_km_per_s": 6.0, "lifetime_ps": 12, "percent_of_heat": 1.4}], "heat_capacity_weighted_anharmonic_linewidth_percent_of_frequency": 2.8, "cubic_forces_at_classical_thermal_displacements_percent_of_harmonic": 17, "four_phonon_percent_of_heat_carrying_phonons_scattering": 8, "tunnelling_percent_of_conductivity": 6}, "ground_state": {"method": "r²SCAN+U", "program": "dft", "energy_above_hull_meV_per_atom": 19, "magnetic_order": "antiferromagnetic"}, "notes_on_the_results": {"notes": ["The conductivity would be 8% higher without four-phonon scattering, and 1% lower in the relaxation-time approximation.", "Our own correction for the longest sound waves, which phono3py's mesh samples poorly, gives 11% of the conductivity.", "The grains' walls are taken to scatter every phonon. The conductivity in grains includes 0.43 W/(m K) of tunnelling, which was calculated again with the walls' scattering added to the modes' widths. The values by axis within one grain include tunnelling.", "Tunnelling isn't calculated again for the mean values without four-phonon scattering and with one isotope of each element, but is held at 0.43 W/(m K).", "By the fitted force constants, the lowest optical mode at Γ is 36 cm⁻¹, moving the atoms mostly along c, with 61% of its kinetic energy on Fe and 33% on O; and the lowest mode of the waves that double the cell, at q = (1/2, 0, 0), is 34 cm⁻¹, moving the atoms mostly along c, with 63% of its kinetic energy on Fe, 24% on O and 12% on F. Under 40 cm⁻¹ the fit can be off by tens of cm⁻¹, and can hide a weak instability. A mode can be low because its atoms are heavy, so these shares needn't show which atom is held most loosely.", "A separate calculation of its harmonic spectrum, by frozen waves, found no imaginary mode at its own wavevectors.", "The remaining notes are on the crystal's structure and ground state.", "Another structure of this formula, one from the Materials Project in space group P4_2/m, lies 17 meV per atom below the crystal."]}, "run_times": {"this_property": ["Drawing of randomly displaced supercells: 1 s on 4 vCPUs (AMD EPYC).", "r²SCAN+U single point, 120 runs (spin-polarised): from 7 s (48 atoms, 2×2×2 k-mesh) to 50 s (60 atoms, 12 k-points) on 16 vCPUs, summing to 47 min.", "r²SCAN+U single point, 2 runs (36 atoms, 8 k-points, spin-polarised): 27 to 33 s each on 4 vCPUs (Intel Xeon).", "PBEsol+U single point, 2 runs (12 atoms, spin-polarised): 14 s (64 k-points) and 32 s (270 k-points) on 4 vCPUs (Intel Xeon).", "PBEsol+U relaxation (12 atoms, 64 k-points, spin-polarised, 6 steps): 26 s on 4 vCPUs (Intel Xeon).", "PBEsol+U single point with band energies (12 atoms, 270 k-points, bands at 100 k-points, spin-polarised): 20 s on 16 vCPUs (Intel Xeon).", "PBEsol+U single point with band energies, 2 runs (12 atoms, 270 k-points, spin-polarised): 28 s (bands at 7 k-points) and 56 s (bands at 15 k-points) on 4 vCPUs (Intel Xeon).", "PBEsol+U DFPT permittivity and Born charges with their ground state (12 atoms, 96 k-points, further k-points of its own for the field's response, spin-polarised): 32 s on 16 vCPUs (Intel Xeon).", "phono3py and FourPhonon, phonon Boltzmann transport with three-phonon scattering and randomly sampled four-phonon processes, after a fit of force constants to given forces (12 atoms, 765 three-phonon q-points): 3.0 min on 16 vCPUs (AMD EPYC).", "Together these used 14 vCPU-hours."]}}